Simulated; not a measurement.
{"formula": "CuFeO2", "space_group": "R-3m", "property": "the optical frequencies, with the atoms that move in each", "method": {"name": "lattice dynamics at Γ, starting from the crystal as relaxed in r²SCAN+D3", "program": "our DFT code", "run_in": "r²SCAN+D3", "as_run": ["Our DFT code calculated the vibrations at Γ from displacements in r²SCAN+D3, for the relaxed crystal, in its magnetic order and averaged over that order's domains."], "in_general": "The harmonic frequencies at the zone centre of the primitive cell are calculated in the ground state's own method and magnetic order, for a metal or an insulator. They leave out the longitudinal shift, anharmonicity and the rest of the zone, so they can't show that a crystal is stable. Against 15 or more crystals' measurements, r²SCAN's and HSE06's highest frequency was typically 2 or 3% off, more if soft. Our DFT code gives the force constants, or VASP the forces on displaced atoms, from which our own scripts take them. The scripts impose the crystal's symmetry and the acoustic sum rule, and find the modes."}, "notes": ["Our DFT code calculated the vibrations at Γ from displacements in r²SCAN+D3, for the relaxed crystal, in its magnetic order and averaged over that order's domains."], "values": {"lowest_optical_vibration_at_Γ_in_cm⁻¹": 123, "highest_vibration_at_Γ_without_the_longitudinal_shift_in_cm⁻¹": 682}, "structure": {"cell": {"a": 3.016, "c": 17.07}, "sites": [["Cu", "3a", 0, 0, 0], ["Fe", "3b", 0, 0, 0.5], ["O", "6c", 0, 0, 0.1065]], "relaxed_in": "r²SCAN+D3", "starting_structure": "a measured one from the Crystallography Open Database"}, "notes_on_the_results": {"notes": ["Optical vibrations at Γ in cm⁻¹, each with the element that has the largest share of its kinetic energy: 123 (×2, 55% Cu), 312 (×2, 75% O), 325 (60% Fe), 337 (×2, 100% O), 624 (76% O), 682 (100% O). In a polar crystal these are the transverse frequencies.", "Each element's frequency in cm⁻¹, if one of its atoms moved in every primitive cell, all in step, with the other atoms held, as a root mean square over sites and directions: Cu 220, Fe 209 and O 435. That leaves out the forces between an atom and its own copies, the nearest 3.0 Å away, so an atom that moved alone could be far faster. The root mean square of all the frequencies at Γ, with the three acoustic ones as zero, is 343 cm⁻¹."]}, "run_times": {"this_calculation": ["Our DFT code, r²SCAN+D3 finite-difference Γ-point phonons with their ground state (16 atoms, 216 k-points, spin-polarised): 30 min on 16 vCPUs (Intel Xeon)."]}}